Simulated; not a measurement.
{"material": "Pnma PtSi(101) on P4/mmm MnPt(110)", "family": "joints between two conductors", "design": {"substrate": "MnPt", "film": "PtSi", "fit": 1}, "method": "One abrupt interface between two stoichiometric slabs in vacuum, at 0 K, with the film strained to the substrate. Indices are on the axes of each space group's standard setting. Each crystal was relaxed beforehand in r²SCAN+rVV10 in VASP. The learned potential PET-MAD ranked its faces and endings, and with D3 chose the arrangement, and but for magnetic metals and some other magnets set the film's thinning and inner displacements and each slab's far face, which DFT holds as they are. r²SCAN+rVV10 in our DFT code (PAW, 480 eV, dipole correction) relaxed up to 6 Å on each side of the interface, and the same atoms of each slab alone, for up to three pairs of endings. The values are those of the pair with the highest work of separation less the cost of its two cuts, which is the potential's less what the bare slabs gain in DFT.", "check_against_measurements": {"summary": "The works were compared with published values for 30 pairs. The 6 pairs of solid elements, whose values rest on estimated surface energies, were 0.27 J/m² off (root mean square), but the 24 of a metal on a carbide, nitride or boride, mostly measured as liquid drops and then raised by 28% (the median by which the solid metals' calculated surface energies exceed their liquids' measured surface tensions), were 1.3 J/m² too high on average, and their differences hardly beat predicting none (1.15 against 1.26 J/m²). The work functions of 41 faces, nearly all of elements, were 0.31 eV off, and 0.11 eV too low on average. Works between other compounds, and the distance, are unchecked. About a fifth of the library was added after this comparison: most of its magnets, ordered alloys and semimetals, every crystal of over 24 atoms, and those with Pr, Nd or a noble gas.", "properties": {"work of separation": {"bar": "missed, with an error in a change of 1.18 J/m², against a bar of 0.45 and 1.44 for predicting no change", "least_change_taken_as_resolved": "1.45 J/m²"}, "contact potential": {"bar": "missed, with an error in a change of 0.41 eV, against a bar of 0.30 and 0.82 for predicting no change", "least_change_taken_as_resolved": "0.45 eV"}}}, "warnings": ["r²SCAN often makes a magnetic metal's moments too large, as it may MnPt's.", "Nothing tests how far the two crystals would react in time, or whether this interface could be grown. Other faces, endings or oxygen contents can give very different values."], "substrate": {"formula": "MnPt", "space_group": "P4/mmm", "lattice_lengths_A": [2.826, 2.826, 3.649], "face": "(110)", "cells_in_the_ending": 1, "outer_planes_before_relaxing": "MnPt, MnPt at 2.0 Å", "on_the_relaxed_bare_face": "each element's outermost atom lies at a depth of 0.0 Å for Mn and 0.2 Å for Pt", "bare_work_function_eV": 4.59}, "film": {"formula": "PtSi", "space_group": "Pnma", "lattice_lengths_A": [5.611, 3.606, 5.932], "face": "(101)", "cells_in_the_ending": 1, "outer_planes_before_relaxing": "Pt₂Si, Si at 0.9 Å, Si at 1.7 Å, Pt₂Si at 2.5 Å", "on_the_relaxed_bare_face": "each element's outermost atom lies at a depth of 0.0 Å for Si and 0.1 Å for Pt", "note": "The lattice lengths are the unstrained crystal's, and the bare levels the strained film's.", "bare_work_function_eV": 5.12}, "fit": "1 cell of PtSi(101) on 2 of MnPt(110), with [010] along [001], in 29.2 Å² and 48 atoms; the film is strained by +1.2% and −2.1% in the plane and +0.2% along its normal", "values": {"work_of_separation_J_per_m2": 3.57, "shortest_distance_across_A": 2.39, "contact_potential_eV": 0.54}, "standard_errors": {}, "definitions": {"work_of_separation_J_per_m2": "The energy to part the interface into two relaxed slabs, with the film still strained.", "shortest_distance_across_A": "The shortest distance between an atom of the substrate and one of the film.", "contact_potential_eV": "The film's work function less the substrate's, on the bare faces that join."}, "search": ["the learned potential PET-MAD, with D3's dispersion, relaxed 32 placings, and has a work of separation of 3.78 J/m² for this one", "MnPt ends, before relaxing and in one cell of its face, in MnPt, MnPt at 2.0 Å", "PtSi ends, before relaxing and in one cell of its face, in Pt₂Si, Si at 0.9 Å, Si at 1.7 Å, Pt₂Si at 2.5 Å", "MnPt's (110) is (100) on the fcc-like axes that are often used for it", "the potential has no spin, and was given V in place of Mn", "in the search, magnetic MnPt kept its bulk's structure throughout"], "other_endings": [], "bonding": "shortest distance across 2.39 Å (Si–Pt, the film's atom first); contacts within 1.17 times their covalent radii and 0.7 Å of both atoms' shortest: Si–Pt 6.9 per nm² at 2.39–2.54 Å, Pt–Mn 10.3 per nm² at 2.51–2.81 Å, Pt–Pt 10.3 per nm² at 2.69–2.96 Å, Si–Mn 6.9 per nm² at 2.86–2.88 Å", "magnetism": ["bulk MnPt is antiferromagnetic, with 4.0 µB on Mn, which came lowest from 6 collinear starts in VASP's r²SCAN before it was relaxed, by 72 meV for each magnetic atom; longer and non-collinear orders weren't tried, and the real crystal's may differ", "in our DFT code's spheres, which differ from VASP's, its magnetic atoms nearest the interface have 3.9 to 4.2 µB on Mn, against 4.2 µB on Mn at the bare face; inside the slab they have 4.0 µB on Mn", "MnPt's cells are counted as magnetic ones, and its slab's moments needn't cancel", "with spins started as in the bulk, the joined cell has 0.1 µB, and its parts 0.0"], "moments_of_the_structures_atoms_bohr_magnetons": [-0.03, -4.23, 4.04, -0.01, -0.0, -4.02, 4.01, 0.02, 0.0, -3.99, 4.17, 0.1, -0.03, -4.23, 4.04, -0.01, 0.0, -4.02, 4.0, -0.01, 0.06, -3.9, 3.91, 0.08, 0.0, -0.0, 0.0, -0.0, -0.0, 0.0, -0.0, -0.0, 0.0, 0.0, 0.0, -0.0, -0.0, 0.0, 0.0, 0.01, 0.0, 0.01, 0.0, -0.0, 0.0, -0.01, -0.0, 0.06], "structure": {"cell_A": [[3.649, 0.0, 0.0], [0.0, 7.992, 0.0], [0.0, 0.0, 35.84]], "symbols": "Pt Mn Mn Pt Pt Mn Mn Pt Pt Mn Mn Pt Pt Mn Mn Pt Pt Mn Mn Pt Pt Mn Mn Pt Pt Pt Si Si Si Si Pt Pt Pt Pt Si Si Si Si Pt Pt Pt Pt Si Si Si Si Pt Pt", "substrate_atoms": 24, "positions_from_the_learned_potential_A": [[1.82, 0.0, 6.58], [0.0, 2.0, 6.58], [0.0, 0.0, 8.57], [1.82, 2.0, 8.57], [1.82, 0.0, 10.57], [0.0, 2.0, 10.57], [0.0, 0.0, 12.57], [1.82, 2.0, 12.57], [1.82, 0.0, 14.57], [0.0, 2.0, 14.57], [0.0, 0.0, 16.57], [1.82, 2.0, 16.57], [1.82, 4.0, 6.58], [0.0, 5.99, 6.58], [0.0, 4.0, 8.57], [1.82, 5.99, 8.57], [1.82, 4.0, 10.57], [0.0, 5.99, 10.57], [0.0, 4.0, 12.57], [1.82, 5.99, 12.57], [1.82, 4.0, 14.57], [0.0, 5.99, 14.57], [0.0, 4.0, 16.57], [1.82, 5.99, 16.57], [1.71, 6.07, 29.14], [3.54, 2.11, 29.11], [3.54, 4.52, 29.26], [3.54, 7.77, 28.54], [1.72, 1.88, 27.67], [1.72, 5.18, 26.99], [1.72, 7.59, 26.72], [3.55, 3.64, 26.7], [1.72, 1.96, 25.2], [3.54, 5.97, 25.15], [3.54, 0.36, 25.02], [3.54, 3.65, 24.32], [1.72, 5.68, 23.57], [1.74, 0.96, 22.88], [1.7, 3.37, 22.74], [3.58, 7.34, 22.7], [1.78, 5.63, 21.12], [3.51, 1.69, 21.22], [3.59, 4.08, 20.92], [3.53, 7.42, 20.28], [1.75, 1.49, 19.33], [1.77, 4.68, 18.6], [1.68, 7.23, 18.8], [3.59, 3.02, 18.77]], "relaxed_positions_A": [[1.82, 0.0, 6.58], [0.0, 2.0, 6.58], [0.0, 0.0, 8.57], [1.82, 2.0, 8.57], [1.82, 0.0, 10.57], [0.0, 2.0, 10.57], [-0.0, 0.0, 12.6], [1.82, 1.97, 12.58], [1.82, 0.02, 14.61], [-0.01, 1.96, 14.7], [-0.02, -0.1, 16.75], [1.8, 1.89, 16.85], [1.82, 4.0, 6.58], [0.0, 5.99, 6.58], [0.0, 4.0, 8.57], [1.82, 5.99, 8.57], [1.82, 4.0, 10.57], [0.0, 5.99, 10.57], [-0.0, 3.98, 12.55], [1.82, 6.0, 12.56], [1.82, 3.94, 14.49], [-0.01, 5.99, 14.52], [-0.01, 4.0, 16.41], [1.81, 5.9, 16.41], [1.77, 6.21, 29.16], [3.59, 2.26, 29.14], [3.59, 4.66, 29.29], [3.6, 7.92, 28.56], [1.77, 2.03, 27.7], [1.78, 5.32, 27.02], [1.77, 7.74, 26.75], [3.6, 3.79, 26.73], [1.77, 2.11, 25.22], [3.59, 6.12, 25.18], [3.6, 0.51, 25.05], [3.6, 3.79, 24.34], [1.77, 5.83, 23.6], [1.79, 1.09, 22.89], [1.76, 3.48, 22.77], [3.63, 7.49, 22.73], [1.81, 5.78, 21.22], [3.59, 1.8, 21.18], [3.63, 4.23, 20.91], [3.61, 7.46, 20.27], [1.79, 1.52, 19.36], [1.8, 4.75, 18.5], [1.78, 7.21, 18.75], [3.63, 3.18, 18.79]], "largest_force_eV_per_A": 0.076}, "run_times": ["structure search with the learned potential PET-MAD and D3 (48 atoms): 105 s on 16 vCPUs (AMD EPYC).", "r²SCAN+rVV10 relaxation of a slab in our DFT code, 3 runs (24 to 48 atoms): 51 to 441 s each on 16 vCPUs (Intel Xeon).", "r²SCAN+rVV10 single point of a slab in our DFT code, 3 runs (24 to 48 atoms): 32 to 229 s each on 16 vCPUs (Intel Xeon)."]}